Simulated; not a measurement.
{"formula": "ThCoSiC", "space_group": "P4/nmm", "property": "relaxed structure and formation energy", "method": {"name": "r²SCAN", "program": "our DFT code", "known_error": "On alloys and other crystals with few anions or none in our tests, it missed measured formation enthalpies by 0.05 eV per atom and volumes by 1.5% on average. Its competing phases and elements may have used any of our builds. Put on one zero, their energies agreed within 0.13 meV per atom in nine of ten, but about one magnetic run in fifty ended in another state."}, "notes": ["A learned potential took the relaxation's first steps, and DFT finished it. No distortion of lower symmetry was looked for, except any that an order of spins or orbitals brings, so the crystal may be unstable against one.", "The values with spin–orbit coupling rest on a further run, with no atom moved. All the others leave it out. In our tests on ThN and ThTe, the coupling raised the formation energy by 0.01 eV per atom in our DFT code, but by 0.06 and 0.03 in VASP.", "The hull is built from a list of measured and predicted phases of these elements, in the same method. Most of those were relaxed by a learned potential and then loosely by DFT, which in a few left the potential's cell as it was.", "In our tests the cohesive energies of 22 transition metals missed by 0.4 eV per atom on average, and a compound carries its elements' errors in proportion.", "In our tests the cohesive energies of Th to Cm missed by up to 1 eV per atom.", "The states at the Fermi level are averaged over about 0.1 eV.", "Our list of phases has no other structure of this formula, so none was compared.", "r²SCAN puts the magnetic metals Cr, Fe and Co too low in energy beside many of their compounds, so one that has been made can seem unstable, most of all where that element is among its competing phases. In our tests, the formation energies of CoSb, Co₂P, Zr₂Co, HfCo₂, FeGe, FeSi and Cr₃Si lay about 0.1 to 0.2 eV per atom above measured ones, but those of Pt's alloys with Cr or Fe (CrPt₃, FePt, FePt₃ and Fe₃Pt) lay about as far below.", "Thorium has no stable isotope, so this crystal is radioactive."], "values": {"formation_energy_eV_per_atom": -0.622, "energy_above_hull_meV_per_atom": 0, "cohesive_energy_eV_per_atom": 6.36, "band_gap_eV": 0.0, "states_at_fermi_level_per_eV_per_atom": 0.42, "unenhanced_sommerfeld_coefficient_mJ_per_K2_per_mol_of_atoms": 0.98, "density_g_per_cm3": 9.04, "volume_Å3_per_atom": 15.2, "magnetic_order": "none", "formation_energy_with_spin_orbit_eV_per_atom": -0.623, "band_gap_with_spin_orbit_eV": 0.0, "states_at_fermi_level_with_spin_orbit_per_eV_per_atom": 0.42, "dimensions_of_bonding": 3, "is_polar": false, "nearest_neighbours_Å": {"Si–C": 1.87, "Co–Si": 2.25, "Th–C": 2.47}, "neighbours": {"Th": "5 C (1 at 2.47 and 4 at 2.73 Å), 4 Si at 3.14 Å, 4 Co at 3.36 Å and 8 Th (4 at 3.83 and 4 at 3.86 Å)", "Co": "4 Si at 2.25 Å, 4 Co at 2.71 Å and 4 Th at 3.36 Å", "Si": "1 C at 1.87 Å, 4 Co at 2.25 Å and 4 Th at 3.14 Å", "C": "1 Si at 1.87 Å and 5 Th (1 at 2.47 and 4 at 2.73 Å) [CSiTh₅ octahedron, uneven bonds, angles 84 to 96°]"}, "shortest_distances_of_other_pairs_Å": {"Si–Si": 3.59}, "lowest_mixture_of_other_formulas": [{"formula": "ThCo2Si2", "space_group": "I4/mmm", "share_of_atoms": 0.625, "formation_energy_eV_per_atom": -0.74, "structure_is_from": "the Materials Project"}, {"formula": "ThC2", "space_group": "C2/c", "share_of_atoms": 0.375, "formation_energy_eV_per_atom": -0.393, "structure_is_from": "the Materials Project"}], "energy_above_that_mixture_meV_per_atom": -12}, "structure": {"origin_choice": 2, "cell": {"a": 3.834, "c": 8.273}, "sites": [["Th", "2c", 0.25, 0.25, 0.3341], ["Co", "2a", 0.75, 0.25, 0], ["Si", "2c", 0.25, 0.25, 0.8579], ["C", "2c", 0.25, 0.25, 0.6324]], "relaxed_in": "r²SCAN", "before_relaxation": {"source": "a calculated one from the Alexandria database", "space_group": "P4/nmm", "origin_choice": 2, "cell": {"a": 3.845, "c": 8.309}, "sites": [["Th", "2c", 0.25, 0.25, 0.335], ["Co", "2a", 0.75, 0.25, 0], ["Si", "2c", 0.25, 0.25, 0.8559], ["C", "2c", 0.25, 0.25, 0.631]]}}, "notes_on_the_results": {"notes": ["Through its 5 C, Th shares edges with 8 Th, and corners with 4 Th (Th–C–Th 168°). That count leaves out Co and Si.", "The formation energy is relative to fcc Th, ferromagnetic fcc Co (lower in r²SCAN than its usual form), diamond Si and graphite.", "The relaxed crystal is itself among the listed phases, one from Alexandria.", "No lower state came from starting with parallel or opposed spins."]}, "run_times": {"relaxation_and_ground_state": ["The learned potential PET-OMat, first guess at the structure, which DFT may not use (8 atoms): 11 s on 4 vCPUs (AMD EPYC).", "Our DFT code, r²SCAN single point, 10 runs: from 5 s (8 atoms, 72 k-points, spin-polarised) to 15 s (16 atoms, 196 k-points, spin-polarised, light settings) on 4 vCPUs (AMD EPYC), summing to 82 s.", "Our DFT code, r²SCAN single point, 2 runs (16 atoms, spin-polarised, light settings): 6 s (147 k-points) and 13 s (150 k-points) on 16 vCPUs (AMD EPYC).", "Our DFT code, r²SCAN relaxation (8 atoms, 294 k-points, 7 steps): 11 s on 4 vCPUs (AMD EPYC).", "Our DFT code, r²SCAN single point with band energies (8 atoms, 384 k-points, bands at 186 k-points): 10 s on 4 vCPUs (AMD EPYC).", "Our DFT code, r²SCAN single point with density of states (8 atoms, 144 k-points, 1,152-point k-mesh for the density of states): 10 s on 4 vCPUs (AMD EPYC).", "Our DFT code, r²SCAN+SOC single point with density of states (8 atoms, 144 k-points, 1,152-point k-mesh for the density of states): 11 s on 16 vCPUs (AMD EPYC).", "Together these used 16 vCPU-minutes."]}}